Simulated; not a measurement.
{"formula": "AgMnPO4", "space_group": "P-1", "property": "surface energy and band edges", "of": {"face": "(0 1 0)", "termination": "Ag, with O (out of AgO) at 0.61 Å, Ag (out of AgO) at 0.93 Å and PO at 2.13 Å beneath it as cut"}, "method": {"name": "r²SCAN+U (U = 1.7 eV on Mn) on a slab, with HSE06 for the band edges that are marked so", "program": "dft", "known_error": "Magnets with a gap are untested, and on ten faces of other crystals ionisation energies were on average 0.8 eV too low in r²SCAN and 0.4 eV off in HSE06, and up to 1.7 and 1.1 too low. No slab in those tests had a U."}, "notes": ["The slab was started in the crystal's magnetic order, and no other was tried at the face.", "The band edges are the crystal's own, and leave out the face's states in the gap.", "The moments are sizes, for each element's outermost atoms, however deep those lie. Each is within a sphere whose radius is about 0.4 of its atom's shortest bond, so a change in that bond at the face changes the value by that alone.", "The cut isn't flat, but goes round some atoms.", "With a U, the d or f electrons at a face may have several states, and no other was sought.", "The slab is bare and stoichiometric. A learned potential (PET-OMat) chose its cut and starting positions, from which r²SCAN+U relaxed it, with its middle held. A reconstruction may have been missed.", "The remaining notes are on the crystal's structure and ground state.", "In our tests on oxides, the gap in r²SCAN with a U missed measured ones by 0.5 eV on average, and was about as often too wide as too narrow.", "r²SCAN+U can choose the wrong magnetic order, or give one to a crystal that really has none."], "caution": "Some of these results are doubtful; see the notes after them.", "values": {"surface_energy_J_per_m2": 0.77, "ionisation_energy_eV": 5.53, "electron_affinity_eV": 3.36, "ionisation_energy_hse06_eV": 6.22, "electron_affinity_hse06_eV": 2.92, "gap_at_face_eV": 2.04, "empty_surface_states_below_conduction_bottom_eV": 0.12, "tensile_surface_stress_averaged_over_directions_N_per_m": 0.1, "outer_atoms_move_out_from_slab_middle_A": {"Ag": -0.82}, "moment_within_spheres_of_topmost_atoms_μB": {"Mn": 4.14}, "their_moment_within_spheres_in_the_crystal_μB": {"Mn": 4.19}}, "structure": {"cell": {"a": 5.73, "b": 6.645, "c": 9.69, "alpha": 74.33, "beta": 80.47, "gamma": 77.67}, "sites": [["Ag", "2i", 0.1748, 0.4772, 0.2587], ["Ag", "2i", 0.3066, 0.6247, 0.6224], ["Mn", "2i", 0.2182, 0.8313, 0.9286], ["Mn", "2i", 0.339, 0.9341, 0.288], ["P", "2i", 0.1865, 0.1503, 0.5881], ["P", "2i", 0.3113, 0.2907, 0.9632], ["O", "2i", 0.0742, 0.7365, 0.3764], ["O", "2i", 0.1301, 0.1627, 0.9421], ["O", "2i", 0.2193, 0.1229, 0.4343], ["O", "2i", 0.2275, 0.5272, 0.904], ["O", "2i", 0.2327, 0.9326, 0.6988], ["O", "2i", 0.3455, 0.2357, 0.1265], ["O", "2i", 0.372, 0.2807, 0.6036], ["O", "2i", 0.4343, 0.7825, 0.1112]], "relaxed_in": "r²SCAN+U (U = 1.7 eV on Mn)", "starting_structure": "a calculated one from the Materials Project", "slab": {"atoms": 168, "thickness_A": 18.9, "surface_cell": {"a": 5.73, "b": 19.28, "gamma": 82.5}}}, "ground_state": {"method": "r²SCAN+U", "program": "dft", "energy_above_hull_meV_per_atom": 0, "magnetic_order": "antiferromagnetic"}, "notes_on_the_results": {"notes": ["Relaxing moves Ag atoms by up to 2.1 Å, so the values are of a face that has rearranged, and may no longer end as it was cut.", "The cut breaks 11.0 Ag–O (2.24 to 2.65 Å) and 3.7 Mn–O (2.09 Å) bonds per nm², besides 14.6 Ag–O (2.72 to 3.06 Å) contacts, for the two new faces together."]}, "run_times": {"this_property": ["The learned potential PET-OMat, first guess at the structure, which DFT may not use (56 atoms): 14 s on 4 vCPUs (AMD EPYC).", "The learned potential PET-OMat, screening and relaxations of candidate slabs, 5 runs: from 7 s (at most 96 atoms) to 24 min (at most 200 atoms, 11 faces) on 16 vCPUs, summing to 37 min.", "r²SCAN+U relaxation in a fixed cell, 8 runs (spin-polarised, cell with vacuum): from 83 s (56 atoms, 6 k-points, 7 steps) to 5.8 min (168 atoms, 3 k-points, 8 steps) on 16 vCPUs, summing to 28 min.", "r²SCAN+U single point, 15 runs (spin-polarised): from 18 s (56 atoms, 6 k-points, cell with vacuum) to 8.3 min (168 atoms, 8 k-points, cell with vacuum) on 16 vCPUs, summing to 27 min.", "r²SCAN+U single point with band energies, 5 runs (spin-polarised): from 18 s (56 atoms, 16 k-points, bands at 1 k-point) to 15 min (168 atoms, 8 k-points, bands at 14 k-points, cell with vacuum) on 16 vCPUs, summing to 32 min.", "HSE06 single point (56 atoms, 12 k-points, spin-polarised): 84 s on 32 vCPUs (Intel Xeon).", "HSE06 single point, 4 runs (spin-polarised, cell with vacuum): from 2.5 min (56 atoms, 6 k-points) to 11 min (112 atoms, 3 k-points) on 16 vCPUs, summing to 27 min.", "Together these used 41 vCPU-hours.", "These runs were for 4 cuts of its faces together."]}}